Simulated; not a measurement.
{"formula": "ZrTi2AuC", "space_group": "P4/mmm", "property": "orbital make-up of the electronic states", "method": {"name": "r²SCAN, with Löwdin's projections of the states", "program": "our DFT code", "known_error": "In our tests on 61 crystals, our DFT code and VASP agreed within 0.05 eV on a centre and 1 point on a share nine times in ten, but another choice of orbitals often changes a share by 10 to 60% of itself, and typically moves a centre by 0.1 eV, or by 0.3 for an early metal's d and 0.7 for a metal's p."}, "notes": ["Our DFT code projects the states on free atoms' orbitals, made orthogonal by Löwdin's method, and our own script averages over energy, so counts and shares are approximate.", "A shell's centre is the mean energy of the middle 80% of its filled states, over all its element's atoms, and its marks are the means around their 10% and 90% points. Its count includes its share of the bonds, so a formally empty shell has one too.", "Energies are from the Fermi level, and states are counted down to −12 eV, or −17 for Zr 4d, Ti 3d and C 2p. A shell may have gaps between its marks, so its centre is a mean and needn't be a level. Weight in a distant band can pull a mark far out, and the centre too.", "Densities of states are of both spins, and are converged to about 5%, except beside narrow peaks and in dips. Those at the Fermi level are averaged over about 0.1 eV, so beside a steep edge they take in its tail.", "The rest of the states lies in shells that aren't named, such as most elements' outer s, or in no orbital, as between the atoms. Most metals' empty p shells aren't projected on, so their neighbours' counts and shares take in part of that weight.", "These states are calculated without spin–orbit coupling, which would split Au 5d."], "values": {"filled_shells": {"Zr 4d": {"electrons_per_atom": 3.1, "centre_eV": -2.63, "lower_mark_eV": -6.6, "upper_mark_eV": -0.6}, "Ti 3d": {"electrons_per_atom": 2.8, "centre_eV": -2.02, "lower_mark_eV": -5.6, "upper_mark_eV": -0.4}, "Au 5d": {"electrons_per_atom": 9.5, "centre_eV": -4.96, "lower_mark_eV": -5.4, "upper_mark_eV": -4.1}, "C 2p": {"electrons_per_atom": 3.4, "centre_eV": -3.54, "lower_mark_eV": -5.4, "upper_mark_eV": -2.0}}, "states_at_the_fermi_level_per_eV_per_atom": 0.4, "mean_states_per_eV_per_atom_in_ranges_from_the_fermi_level": {"−1.5 to 0 eV": 0.74, "−0.3 to 0 eV": 0.4, "0 to 0.3 eV": 0.72, "0 to 1.5 eV": 0.91}, "shares_at_the_fermi_level_percent": {"Ti 3d": 71, "Zr 4d": 18, "Au 5d": 5, "C 2p": 2, "the rest": 4}, "states_at_the_fermi_level_per_eV_per_atom_of_its_element": {"Zr 4d": 0.37, "Ti 3d": 0.71, "Au 5d": 0.1, "C 2p": 0.043}}, "structure": {"cell": {"a": 4.197, "c": 4.472}, "sites": [["Zr", "1a", 0, 0, 0], ["Ti", "2e", 0, 0.5, 0.5], ["Au", "1c", 0.5, 0.5, 0], ["C", "1b", 0, 0, 0.5]], "relaxed_in": "r²SCAN", "starting_structure": "a calculated one from the Alexandria database"}, "ground_state": {"method": "r²SCAN", "program": "our DFT code", "energy_above_hull_meV_per_atom": 51, "magnetic_order": "none"}, "notes_on_the_results": {"notes": ["Within 1.5 eV of the Fermi level the density of states, per eV and atom and averaged over about 0.1 eV, is highest (1.45) at +1.30 eV. Within 1.5 eV of the Fermi level it is lowest (0.37) at −0.05 eV."]}, "run_times": {"this_property": ["Our DFT code, r²SCAN single point with density of states (5 atoms, 648 k-points, 3,840-point k-mesh for the density of states): 27 s on 4 vCPUs (AMD EPYC)."]}}